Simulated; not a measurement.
{"step": "CH3N(CH3)CHO* + O* → CH3N(CH3)CO* + OH*", "face": "Cu(111)", "about": "Part of a network of reactions for the thermal atomic layer deposition of Cu on itself. The slab was cut from the crystal at rev-vdW-DF2's lattice (a = 3.608 Å), and is 6.2 Å thick, with its lowest 50% of atoms held. In rev-vdW-DF2's tests of this slab with Cl, CO and an adatom, a finer k-mesh than the energies' moved an energy of adsorption by up to 0.02 eV (1.4%), a wider cell (where the site was the same) by 0.03 eV (2.2%), and more held layers by 0.04 eV (3.0%), where the percentages are of those energies' mean size.", "method": "Plane-wave PAW DFT in our DFT code. rev-vdW-DF2 made the structures and vibrations, from starts that learned potentials proposed, and r²SCAN+rVV10, optB88-vdW and RPBE are single points on those structures. optB88-vdW is close kin to rev-vdW-DF2, so their agreement shows little, and RPBE has no dispersion, so it binds large fragments too weakly. A star marks what is adsorbed. Each fragment is alone in its cell on a clean face, where a film that grows is crowded and rough. Energies are electronic, with no zero-point energy unless they say so. The slab is Cu64, with its lowest 32 atoms held, in a cell of 0.90 nm² by 25 Å, with a dipole correction. Its k-mesh is 2×2 shifted for structures and 4×4 shifted for energies, which are extrapolated from a Gaussian smearing of 0.2 eV. Each energy had a search for lower electronic states. rev-vdW-DF2's also tested for a magnet, and the other methods have spin only where it found one. Wavenumbers are with the slab held still, so by the reduced mass the stretch of a bond to one of its atoms is too low, by up to about half where that atom is much the lighter. Reactants and products are each at their lowest found, and apart, from runs that aren't among those timed here. Atoms count as bonded within 1.22 times the sum of their covalent radii plus 0.1 Å, and hollows of different stacking aren't told apart.", "search": "The learned potential PET-MAD began 18 scans and 40 guesses with the bonds half made, and refined the lowest, which it also tried at 24 other places. Another learned potential climbed from 32 copies of the lowest tops. DFT tried 4 of the lowest paths, and a lower one may exist. Moves between sites and conformers are taken to be faster than the step. One calculator jumped between all these structures, which is the likely cause of any warning on its trajectory's energy.", "known_errors": ["Against 15 barriers of small molecules on Ru, Rh, Ir and NiAl, derived from measurements (three are those of functionals that match molecular beams, one of them RPBE), the mean absolute error was 0.41 eV (46% of the mean size) in rev-vdW-DF2, 0.50 (55%) in r²SCAN+rVV10, 0.35 (39%) in optB88-vdW and 0.16 (18%) in RPBE. On average rev-vdW-DF2 put the 7 from the gas 0.56 eV (77%) too low, the 5 splittings on the surface 0.29 eV (31%) too low and the 3 recombinations 0.28 eV (22%) too high. In rev-vdW-DF2, 29 differences between them of over 0.2 eV (0.87 on average) were 58% off, and 86% had the right sign. So rev-vdW-DF2 missed our pass mark (0.2 eV and 25%, with differences under 50% off and 85% right in sign). RPBE met it. Trends between faces are barely tested. No measured case had a halogen, a precursor or a large ligand, or was on Mo or a silicide.", "A random 162 steps were searched again on PET-MAD alone, about three times as hard and from another seed. In rev-vdW-DF2 its top was over 0.1 eV lower (about 14% of a typical barrier) in 24, and that much higher in 11. Only 10 of the lower ones were converged saddles that lead to the products, and those were at most 0.5 eV lower.", "As a test of the program alone, VASP made r²SCAN+rVV10 single points on the same structures for 1099 steps of smaller fragments without spin. Its barriers differed from our DFT code's by a mean 0.004 eV (0.6% of their mean size), and by at most 0.03."], "outcome": "The top is a saddle that was converged on DFT's forces, with a negative curvature along its mode. DFT relaxations from its two sides gave the structures before and after it. Those could stop at 0.05 eV/Å, so either may be a shelf and no true minimum.", "top_above_the_reactants_eV": {"rev-vdW-DF2": 0.75, "r²SCAN+rVV10": 0.77, "optB88-vdW": 0.8, "RPBE": 0.88, "range": "0.13 eV, 16% of their mean size (0.05 eV without RPBE)"}, "reaction_energy_eV": {"rev-vdW-DF2": -0.16, "r²SCAN+rVV10": -0.28, "optB88-vdW": -0.1, "RPBE": -0.05, "range": "0.23 eV, 156% of their mean size (0.18 eV without RPBE)", "signs": "agree"}, "rates": {"about": "By transition-state theory, at kT/h over the highest in free energy of the top and the two sides, with no tunnelling, diffusion or count of equivalent paths. Where two fragments meet, a constant is per site, and is to be multiplied by both coverages. The adsorbate's atoms vibrate harmonically on a rigid slab, with imaginary modes and those under 50 cm⁻¹ raised to that, which understates the entropy of what is loosely bound.", "°C": [200, 300, 400], "forward": {"rev-vdW-DF2_zero_point_change_to_the_top_eV": -0.17, "rev-vdW-DF2_prefactor_over_the_top_at_300_°C_per_s": "3.5e+12", "log10_rate_constant_per_s": {"rev-vdW-DF2": [6.3, 7.5, 8.3], "r²SCAN+rVV10": [6.1, 7.3, 8.1], "optB88-vdW": [5.7, 7.0, 7.8], "RPBE": [5.0, 6.3, 7.3], "range": [1.3, 1.2, 1.0], "range_without_RPBE": [0.6, 0.5, 0.5]}}, "backward": {"rev-vdW-DF2_zero_point_change_to_the_top_eV": -0.12, "rev-vdW-DF2_prefactor_over_the_top_at_300_°C_per_s": "3.7e+12", "log10_rate_constant_per_s": {"rev-vdW-DF2": [4.1, 5.6, 6.6], "r²SCAN+rVV10": [2.6, 4.3, 5.6], "optB88-vdW": [4.1, 5.6, 6.6], "RPBE": [3.9, 5.4, 6.5], "range": [1.5, 1.3, 1.0], "range_without_RPBE": [1.5, 1.3, 1.0]}}}, "in_rev-vdW-DF2": {"apart": {"CH3N(CH3)CHO*": "O to 1 Cu", "O*": "O to 3 Cu", "CH3N(CH3)CO*": "C to 1 Cu; O to 1 Cu", "OH*": "O to 3 Cu"}, "along_the_path": {"before": {"eV_against_the_top_on_the_structures_mesh": -0.76, "parting_C10–H11_Å": 1.11, "forming_H11–O13_Å": 2.24, "bonded": "O to 1 Cu; O to 3 Cu"}, "top": {"eV_against_the_top_on_the_structures_mesh": 0.0, "parting_C10–H11_Å": 1.4, "forming_H11–O13_Å": 1.24, "bonded": "C to 1 Cu; O to 1 Cu; O to 2 Cu"}, "after": {"eV_against_the_top_on_the_structures_mesh": -0.81, "parting_C10–H11_Å": 3.26, "forming_H11–O13_Å": 0.97, "bonded": "C to 1 Cu; O to 1 Cu; O to 3 Cu"}}, "at_the_top": {"bonds_to_the_slab_Å": {"C10–Cu(s)": [2.23], "O12–Cu(s)": [2.02], "O13–Cu(s)": [1.93, 1.93]}, "own_bonds_Å": {"C1–N5": 1.46, "N5–C6": 1.45, "N5–C10": 1.35, "C10–H11": 1.4, "C10–O12": 1.29, "H11–O13": 1.24}, "bader_charge_e": -1.01, "bader_charges_e": {"C1": 0.32, "N5": -1.11, "C6": 0.34, "C10": 0.99, "O12": -1.12, "O13": -1.03}, "work_function_eV": {"clean": 5.02, "with_it": 4.14}, "d_band_centre_of_the_bonded_atoms_when_clean_eV": -2.44, "largest_move_of_a_slab_atom_Å": 0.15, "wavenumbers_cm-1": "1300i 42 60 79 91 108 139 165 201 262 303 356 379 404 448 500 662 876 1032 1070 1080 1127 1139 1228 1276 1337 1374 1390 1418 1431 1437 1443 1506 2917 2932 2975 2985 3029 3065", "structure_Å": "C1 0.00 0.00 3.98; H2 -0.57 0.93 3.82; H3 -0.62 -0.86 3.70; H4 0.27 -0.07 5.05; N5 1.20 0.01 3.16; C6 2.15 1.09 3.40; H7 2.47 1.08 4.45; H8 1.68 2.07 3.18; H9 3.02 0.96 2.75; C10 1.40 -0.87 2.16; H11 2.72 -1.09 1.76; O12 0.57 -1.83 2.00; O13 3.81 -1.50 1.33; Cu(s) 1.65 -0.16 0.06; Cu(s) 0.37 -2.47 0.10; Cu(s) 4.27 -0.17 0.02; Cu(s) 2.97 -2.58 -0.04"}}, "run_times": ["a search for a fragment's poses with the learned potential PET-MAD (76 atoms): 429 s on 16 vCPUs (Intel Xeon).", "a search for a step's saddles with the learned potential PET-MAD (77 atoms): 1,498 s on 16 vCPUs (AMD EPYC).", "rev-vdW-DF2 search for a saddle and its ends in our DFT code, with the learned potential PET-MAD choosing the steps, 2 runs (77 atoms): 620 to 1,544 s each on 16 vCPUs (AMD EPYC, Intel Xeon).", "rev-vdW-DF2 relaxation of a slab in our DFT code (64 atoms): 33 s on 16 vCPUs (AMD EPYC).", "rev-vdW-DF2 single point on a slab in our DFT code, with a search for lower electronic states, 3 runs (64 to 77 atoms): 22 to 476 s each on 16 vCPUs (AMD EPYC, Intel Xeon).", "r²SCAN+rVV10 single point on a slab in our DFT code, with a search for lower electronic states, 2 runs (64 to 77 atoms): 210 s each on 16 vCPUs (AMD EPYC).", "optB88-vdW single point on a slab in our DFT code, with a search for lower electronic states, 2 runs (64 to 77 atoms): 69 to 73 s each on 16 vCPUs (AMD EPYC, Intel Xeon).", "RPBE single point on a slab in our DFT code, with a search for lower electronic states, 2 runs (64 to 77 atoms): 50 to 102 s each on 16 vCPUs (AMD EPYC, Intel Xeon).", "searches for saddles and their ends with a learned potential, and not DFT (77 atoms): 29 s on one shared H100.", "rev-vdW-DF2 force constants of an adsorbate by finite differences in our DFT code, 3 runs (77 atoms): 399 to 993 s each on 16 vCPUs (AMD EPYC, Intel Xeon)."]}